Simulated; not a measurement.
{"material": "HfO2 with Y on 6.25% of the cation sites and compensating vacancies on 1.56% of the O sites, as a (111) film at -3% biaxial strain", "series": ["Fluorite oxides with 2 Y on cation sites and 1 anion vacancy, in a cell of 32 formula units, as a (111) film at -3% strain: the host changes", "HfO2 with 2 X on cation sites and 1 anion vacancy, in a cell of 32 formula units, as a (111) film at -3% strain: the element X changes", "HfO2 with 2 Y on cation sites and 1 anion vacancy, in a cell of 32 formula units, as a (111) film: the strain changes"], "method": "Plane-wave PAW DFT in our DFT code, with static nuclei, in a neutral periodic cell of 32 formula units, Hf30Y2O63. Structures were searched with the learned potential PET-MAD, which also proposed the steps, and relaxed on r²SCAN+rVV10's forces at the k-point (¼, ¼, ¼). Values in r²SCAN, PBEsol and LDA are each relaxed again in that functional, on its own lattice, and HSE06's are single points on the r²SCAN+rVV10 structures. Energies, gaps and charges are taken on four k-points that include Γ, after a search for lower electronic states, which also tries spin in the main method, and in the others if the gap is narrow. A gap is between the last filled and the first empty level there, a defect's included. The smooth cutoff is centred at 570 eV, or 510 eV in HSE06. The film is a bulk cell with no surfaces, whose plane is held at this strain from the same composition's stress-free polar phase (positive is tensile). It can stretch and shear out of that plane. The polar phase's long axis is a, its polar and spacer layers alternate along b, and its polar axis is c. Space groups are those of the pure oxides. The starting state was tested for a plateau by relaxing its atoms further, towards 0.001 eV/Å, and then its cell if they moved, and any fall of over 0.5 meV per formula unit was kept. The reversed states and any minimum on a route weren't tested so. The cations are in one fixed quasi-random arrangement. Coordinations are Hoppe's effective ones, with their weighted bond lengths. The dopants' and vacancies' sites aren't searched again in the reversed state, so it can differ in energy. Uniform reversal is a climbing elastic band on which the rows of anions along c are held in step, as is the ions' net shift along a and b. The atoms are otherwise free. A barrier is its top over the starting state. That top wasn't tested for a second unstable direction, so a lower way may lie beside it. The polarisation is half the charge that a reversal moves along c, by Berry phases. Those phases, and the images' and the reversed state's energies, are at (¼, ¼, ¼). The steepest slope is the field along c at which the band's own path would run downhill throughout. Nothing is relaxed in a field, so it only estimates the intrinsic coercive field. Real films switch by nuclei and moving walls, at lower fields. The free path holds no atoms, and its barrier depends on the cell's size. It was searched with PET-MAD, on which its way between the saddles rests. The other methods have only the saddle that is highest in the main one.", "known_errors": ["The checks against measurements give mean differences, for r²SCAN+rVV10 unless another method is named. Our marks were set beforehand. A value's is in brackets, and changes between compositions or stresses have to be within 50% of their size, with 80% going the right way.", "The polarisation by the tetragonal route, against spontaneous ones inferred from Y-doped HfO2 films: 12% off on 3 values (mark 20%). This met our marks.", "That polarisation, against √3 times the remanent one of (111) HfO2 films with Ce, Y or Zr: 2.1 times as large on 5 values (mark 20%); the changes are 46% off; 2 of 2 go the right way. This missed our marks. A remanent value counts only the part of a film that is polar and switches.", "The steepest slope of a uniform reversal's energy against its polarisation, on the route where it's least, against the coercive fields along c of (111) HfO2 films with Ce, Y or Zr: 7.7 times as large on 5 values (mark 50%). This missed our marks. Films switch by nuclei and moving walls.", "Barriers have no measured values. Other dopants weren't checked, nor the effects of vacancies or strain.", "VASP's r²SCAN+rVV10 differs by 4% on 22 barriers (of 74 meV per formula unit on average).", "In undoped crystals, on 24 barriers (of 106 meV per formula unit on average), the differences from the RPA are 5% for r²SCAN+rVV10, 7% for r²SCAN, 5% for PBEsol, 9% for LDA and 12% for HSE06.", "The free path is searched twice, the second time harder, and the lower sound one is kept. ", "Our DFT code warns that the Berry phases' mesh is coarse, but 2×2×4 k-points changed 15 polarisations by 0.3% at most.", "Another quasi-random arrangement of the dopants changed 48 uniform barriers by 11% on average, and 37 meV per formula unit at most."], "doubts": ["Some of these results are doubtful; see the notes after them."], "starting_state": {"r²SCAN+rVV10": {"a_b_c_A": [5.172, 4.984, 5.038], "angles_deg": [87.5, 87.8, 87.9], "volume_per_cation_site_A3": 32.39, "by_element": {"Y": {"coordination": 6.4, "bond_A": 2.23, "bader_charge_e": 2.23}, "Hf": {"coordination": 6.7, "bond_A": 2.107, "bader_charge_e": 2.72}, "O": {"coordination": 3.4, "bond_A": 2.111, "bader_charge_e": -1.36}}, "mean_anion_shifts_from_fluorite_A": {"tetragonal_along_a": 0.332, "polar_along_c": 0.282, "antipolar_along_c": 0.278}, "mean_stress_in_the_plane_GPa": -13.1}, "gap_eV": {"r²SCAN+rVV10": 3.74, "HSE06": 4.85}}, "uniform_reversal": {"by the tetragonal structure": {"motion": "The threefold oxygens go back through their fluorite sites, and the same layers end polar.", "barrier_meV_per_formula_unit": {"r²SCAN+rVV10": 42.0, "r²SCAN": 39.0, "PBEsol": 37.1, "LDA": 38.0, "HSE06": 29.2}, "HSE06_along_the_band": {"about": "The r²SCAN+rVV10 top is image 13, where the start is 0. HSE06 was run on each inner image whose r²SCAN+rVV10 energy over the start is positive and exceeds 80% of HSE06's at that top, and its highest counts as its top. Its own path wasn't relaxed.", "energy_by_image_meV_per_formula_unit": {"12": 15.1, "13": 29.2, "14": 27.5, "15": 20.3, "the band's end": 18.4}}, "polarisation_uC_per_cm2": {"r²SCAN+rVV10": 52.8, "r²SCAN": 51.0, "PBEsol": 52.8, "LDA": 54.7}, "steepest_slope_as_a_field_there_and_back_MV_per_cm": {"r²SCAN+rVV10": [6.0, 7.8], "r²SCAN": [6.1, 7.3], "PBEsol": [5.9, 7.7], "LDA": [7.7, 7.6]}, "reversed_state's_energy_meV_per_formula_unit": {"r²SCAN+rVV10": 21.0, "r²SCAN": 20.9, "PBEsol": 18.7, "LDA": 18.6}, "r²SCAN+rVV10": {"band": "It began as a straight one by the undistorted tetragonal structure, since a band by way of the relaxed tetragonal minimum was higher.", "polarisation_normal_to_the_film_uC_per_cm2": 31.8, "anions'_mean_travel_against_the_cations_A": 0.554, "effective_charge_of_an_anion_over_that_travel_e": -1.96, "images": {"charge_switched_uC_per_cm2": [0.0, 2.2, 10.0, 19.2, 28.9, 38.0, 44.7, 48.1, 48.4, 49.8, 52.6, 54.2, 70.2, 85.4, 91.4, 98.1, 105.6], "energy_meV_per_formula_unit": [0.0, 4.3, 9.7, 16.6, 19.9, 15.4, 11.2, 11.7, 15.4, 14.8, 14.8, 14.7, 31.5, 42.1, 38.0, 27.8, 21.0], "largest_force_left_eV_per_A": 0.07}}, "top": {"r²SCAN+rVV10": {"a_b_c_A": [5.2, 5.027, 5.046], "angles_deg": [87.0, 87.4, 87.2], "volume_per_cation_site_A3": 32.86, "by_element": {"Y": {"coordination": 6.3, "bond_A": 2.221, "bader_charge_e": 2.23}, "Hf": {"coordination": 6.4, "bond_A": 2.108, "bader_charge_e": 2.72}, "O": {"coordination": 3.3, "bond_A": 2.114, "bader_charge_e": -1.37}}, "mean_anion_shifts_from_fluorite_A": {"tetragonal_along_a": 0.297, "polar_along_c": -0.162, "antipolar_along_c": -0.141}, "mean_stress_in_the_plane_GPa": -10.0}, "gap_eV": {"r²SCAN+rVV10": 4.19, "HSE06": 5.32}}}, "with the layers changing roles": {"motion": "The spacer layers turn polar as the polar ones turn into spacers. Halfway is the Pbcn structure, or the tetragonal one where the antipolar shift vanishes.", "barrier_meV_per_formula_unit": {"r²SCAN+rVV10": 48.9, "PBEsol": 44.9, "LDA": 45.4, "HSE06": 37.0}, "polarisation_uC_per_cm2": {"r²SCAN+rVV10": 54.6, "r²SCAN": 52.5, "PBEsol": 54.6, "LDA": 56.9}, "steepest_slope_as_a_field_there_and_back_MV_per_cm": {"r²SCAN+rVV10": [8.8, 8.9], "PBEsol": [8.9, 7.8], "LDA": [9.8, 8.1]}, "reversed_state's_energy_meV_per_formula_unit": {"r²SCAN+rVV10": 18.5, "r²SCAN": 19.3, "PBEsol": 19.6, "LDA": 20.4}, "no_field": "In r²SCAN the band takes another way, or is too irregular for one.", "antipolar_shift_near_halfway_A": {"r²SCAN+rVV10": 0.01, "r²SCAN": -0.01, "PBEsol": 0.03, "LDA": 0.02}, "r²SCAN+rVV10": {"polarisation_normal_to_the_film_uC_per_cm2": 32.9, "anions'_mean_travel_against_the_cations_A": 0.573, "effective_charge_of_an_anion_over_that_travel_e": -1.96, "images": {"charge_switched_uC_per_cm2": [0.0, 4.7, 28.9, 44.4, 46.7, 52.0, 55.8, 63.9, 73.7, 82.4, 97.8, 109.3], "energy_meV_per_formula_unit": [0.0, 4.5, 14.3, 18.5, 9.9, 11.2, 15.1, 27.7, 43.7, 49.1, 33.6, 18.5], "largest_force_left_eV_per_A": 0.07}}, "top": {"r²SCAN+rVV10": {"a_b_c_A": [5.197, 5.025, 5.049], "angles_deg": [87.0, 87.4, 87.2], "volume_per_cation_site_A3": 32.84, "by_element": {"Y": {"coordination": 6.7, "bond_A": 2.249, "bader_charge_e": 2.23}, "Hf": {"coordination": 6.3, "bond_A": 2.105, "bader_charge_e": 2.72}, "O": {"coordination": 3.3, "bond_A": 2.113, "bader_charge_e": -1.37}}, "mean_anion_shifts_from_fluorite_A": {"tetragonal_along_a": 0.29, "polar_along_c": -0.143, "antipolar_along_c": 0.138}, "mean_stress_in_the_plane_GPa": -9.9}, "gap_eV": {"r²SCAN+rVV10": 4.09, "HSE06": 5.2}}}, "across the cation planes": {"motion": "The threefold oxygens go on through a plane of cations, by the Pbcm structure. That moves charge the opposite way to the other two routes.", "barrier_meV_per_formula_unit": {"r²SCAN+rVV10": 140.6, "r²SCAN": 155.0, "PBEsol": 143.6, "LDA": 138.8, "HSE06": 167.7}, "polarisation_uC_per_cm2": {"r²SCAN+rVV10": 66.2, "r²SCAN": 67.9, "PBEsol": 66.7, "LDA": 66.5}, "steepest_slope_as_a_field_there_and_back_MV_per_cm": {"r²SCAN+rVV10": [15.5, 15.1], "r²SCAN": [16.3, 16.5], "PBEsol": [15.8, 15.7], "LDA": [15.9, 15.6]}, "reversed_state's_energy_meV_per_formula_unit": {"r²SCAN+rVV10": 11.1, "r²SCAN": 11.5, "PBEsol": 11.2, "LDA": 11.1}, "r²SCAN+rVV10": {"polarisation_normal_to_the_film_uC_per_cm2": 39.9, "anions'_mean_travel_against_the_cations_A": 0.671, "effective_charge_of_an_anion_over_that_travel_e": -2.03, "images": {"charge_switched_uC_per_cm2": [0.0, 6.7, 16.3, 29.7, 47.1, 67.0, 85.5, 102.4, 115.9, 125.4, 132.4], "energy_meV_per_formula_unit": [0.0, 6.7, 34.2, 74.6, 119.9, 140.8, 122.5, 79.1, 38.5, 16.9, 11.1], "largest_force_left_eV_per_A": 0.05}}, "top": {"r²SCAN+rVV10": {"a_b_c_A": [5.202, 4.952, 4.947], "angles_deg": [88.9, 88.4, 87.9], "volume_per_cation_site_A3": 31.82, "by_element": {"Y": {"coordination": 6.2, "bond_A": 2.249, "bader_charge_e": 2.22}, "Hf": {"coordination": 6.1, "bond_A": 2.096, "bader_charge_e": 2.71}, "O": {"coordination": 3.1, "bond_A": 2.092, "bader_charge_e": -1.36}}, "mean_anion_shifts_from_fluorite_A": {"tetragonal_along_a": 0.363, "polar_along_c": 0.612, "antipolar_along_c": 0.613}, "mean_stress_in_the_plane_GPa": -10.4}, "gap_eV": {"r²SCAN+rVV10": 3.63, "HSE06": 4.68}}}}, "easiest_uniform_route": {"r²SCAN+rVV10": "by the tetragonal structure", "PBEsol": "by the tetragonal structure", "LDA": "by the tetragonal structure", "HSE06": "by the tetragonal structure"}, "lowest_free_path_found": {"search": "PET-MAD relaxed 22 paths, towards 3 reversed states. The one that was kept, by its r²SCAN+rVV10 top, began as the route across the cation planes, taken by single rows of oxygen. It has 8 high summits in PET-MAD, of which r²SCAN+rVV10 refined 1.", "barrier_meV_per_formula_unit": {"r²SCAN+rVV10": 24.4, "r²SCAN": 26.0}, "PET-MAD": {"deepest_well_on_the_way_under_both_polar_states_meV_per_formula_unit": 27}, "r²SCAN+rVV10": {"barrier_eV_per_cell": 0.78, "barrier_over_the_lowest_uniform_one": 0.58, "rows_of_oxygen_at_the_top": {"under a fifth of the way": 7, "on their way": 1, "over four fifths of the way": 0}}, "top": {"r²SCAN+rVV10": {"a_b_c_A": [5.16, 4.995, 5.044], "angles_deg": [87.3, 87.8, 88.0], "volume_per_cation_site_A3": 32.42, "by_element": {"Y": {"coordination": 6.3, "bond_A": 2.231, "bader_charge_e": 2.23}, "Hf": {"coordination": 6.6, "bond_A": 2.106, "bader_charge_e": 2.71}, "O": {"coordination": 3.3, "bond_A": 2.109, "bader_charge_e": -1.36}}, "mean_anion_shifts_from_fluorite_A": {"tetragonal_along_a": 0.337, "polar_along_c": 0.345, "antipolar_along_c": 0.347}, "mean_stress_in_the_plane_GPa": -11.8}, "gap_eV": {"r²SCAN+rVV10": 3.79, "HSE06": 4.9}}}, "changes": {"from": "HfO2 with Y on 6.25% of the cation sites and compensating vacancies on 1.56% of the O sites, as a (111) film at 0% biaxial strain", "the barrier to uniform reversal by the tetragonal structure, in meV per formula unit": {"r²SCAN+rVV10": -26.9, "r²SCAN": -30.2, "PBEsol": -26.7, "LDA": -22.9, "HSE06": -35.7, "methods_agree_on_the_sign": "yes"}, "the barrier to uniform reversal with the layers changing roles, in meV per formula unit": {"r²SCAN+rVV10": -16.4, "PBEsol": -15.9, "LDA": -13.3, "methods_agree_on_the_sign": "yes among these, but there is no value in r²SCAN"}, "the barrier to uniform reversal across the cation planes, in meV per formula unit": {"r²SCAN": -21.2, "PBEsol": -21.5, "LDA": -25.2, "HSE06": -23.7, "methods_agree_on_the_sign": "yes"}, "the barrier on the lowest free path found, in meV per formula unit": {"r²SCAN+rVV10": -27.5, "r²SCAN": -18.2, "methods_agree_on_the_sign": "yes"}, "the polarisation that reverses by the tetragonal structure, in μC/cm²": {"r²SCAN+rVV10": 3.8, "r²SCAN": 3.6, "PBEsol": 3.2, "LDA": 3.0, "methods_agree_on_the_sign": "yes"}, "the polarisation that reverses across the cation planes, in μC/cm²": {"r²SCAN+rVV10": -1.3, "r²SCAN": -0.6, "PBEsol": -0.4, "LDA": -0.5, "methods_agree_on_the_sign": "yes"}}, "r²SCAN+rVV10_structure_at_the_top_by_the_tetragonal_structure": {"cell_A": [[10.394, 0.281, 0.244], [0.22, 10.048, 0.244], [0.22, 0.281, 10.085]], "fractional_positions": {"Y": "0.9863 0.0062 0.0261; 0.2558 0.5043 0.2849", "Hf": "0.9845 0.0088 0.5326; 0.0132 0.2401 0.2805; 0.0081 0.2521 0.7794; 0.9911 0.5097 0.0325; 0.9842 0.5080 0.5299; 0.0112 0.7435 0.2789; 0.0139 0.7449 0.7817; 0.2606 0.0059 0.2800; 0.2614 0.0039 0.7812; 0.2333 0.2336 0.0161; 0.2414 0.2481 0.5344; 0.2640 0.5093 0.7895; 0.2438 0.7505 0.0349; 0.2383 0.7438 0.5304; 0.4958 0.0041 0.0171; 0.4823 0.0019 0.5216; 0.5100 0.2332 0.2838; 0.4954 0.2482 0.7714; 0.5120 0.5154 0.0115; 0.4870 0.5009 0.5217; 0.5111 0.7358 0.2795; 0.5016 0.7462 0.7640; 0.7663 0.0106 0.2861; 0.7623 0.0247 0.7837; 0.7325 0.2534 0.0376; 0.7442 0.2556 0.5342; 0.7661 0.5081 0.2843; 0.7678 0.5243 0.7850; 0.7389 0.7583 0.0330; 0.7462 0.7585 0.5274", "O": "0.1372 0.1145 0.1527; 0.1083 0.0995 0.3995; 0.1406 0.1079 0.6498; 0.1194 0.1222 0.8986; 0.1055 0.3639 0.1261; 0.1629 0.3360 0.3747; 0.0816 0.3546 0.6188; 0.1633 0.3555 0.8657; 0.1374 0.6149 0.1468; 0.1087 0.6140 0.4094; 0.1439 0.6072 0.6556; 0.1167 0.6126 0.9048; 0.0895 0.8521 0.1297; 0.1750 0.8460 0.3664; 0.0790 0.8510 0.6177; 0.1656 0.8533 0.8726; 0.3844 0.1581 0.1480; 0.3561 0.1311 0.4027; 0.3917 0.1308 0.6525; 0.3603 0.1284 0.8966; 0.4158 0.3815 0.3831; 0.3364 0.3835 0.6387; 0.4023 0.3837 0.9071; 0.3961 0.6249 0.1469; 0.3653 0.6386 0.4056; 0.3937 0.6277 0.6538; 0.3663 0.6357 0.8998; 0.3296 0.9066 0.1141; 0.4215 0.8961 0.3671; 0.3312 0.8850 0.6260; 0.4186 0.8936 0.8701; 0.6357 0.1067 0.1540; 0.6141 0.1050 0.4078; 0.6377 0.1242 0.6562; 0.6059 0.1443 0.9066; 0.5630 0.3566 0.1294; 0.6692 0.3480 0.3666; 0.5857 0.3637 0.6297; 0.6592 0.3936 0.8930; 0.6461 0.6091 0.1493; 0.6134 0.6042 0.4029; 0.6463 0.6218 0.6528; 0.6171 0.6451 0.8994; 0.5705 0.8461 0.1177; 0.6699 0.8452 0.3573; 0.5819 0.8571 0.6137; 0.6603 0.8907 0.8875; 0.8803 0.1505 0.1577; 0.8610 0.1398 0.4048; 0.8938 0.1496 0.6505; 0.8527 0.1590 0.8973; 0.8322 0.4020 0.1190; 0.9190 0.3954 0.3762; 0.8273 0.4049 0.6273; 0.9247 0.4115 0.8687; 0.8926 0.6411 0.1537; 0.8585 0.6362 0.4017; 0.8957 0.6501 0.6498; 0.8635 0.6505 0.9029; 0.8238 0.8972 0.1270; 0.9187 0.8942 0.3776; 0.8172 0.9148 0.6139; 0.9170 0.9056 0.8517"}}, "notes_on_the_results": {"doubts": ["In r²SCAN the band with the layers changing roles settled on another way than in r²SCAN+rVV10, so its top (45.5 meV per formula unit) isn't counted as this route's barrier.", "In PET-MAD the free path passes through a structure 27 meV per formula unit below both polar states. The barrier that is given counts from the start, and the climb out of that structure is larger."]}, "run_times": ["tighter r²SCAN+rVV10 relaxations of the phases in our DFT code, 5 runs (95 atoms): 68 to 303 s each on 8 vCPUs (AMD EPYC 9755, Intel Xeon).", "one route's r²SCAN+rVV10 relaxations and elastic bands in our DFT code, with starts and steps from PET-MAD, 4 runs (95 atoms): 1,015 to 1,462 s each on 8 vCPUs (AMD EPYC 9755, Intel Xeon 6975P-C).", "a search for paths with PET-MAD, and its r²SCAN+rVV10 saddles in our DFT code, 4 runs (95 atoms): 771 to 3,410 s each on 16 vCPUs (AMD EPYC, AMD EPYC 9755, Intel Xeon 6975P-C).", "r²SCAN+rVV10 single points in our DFT code, with a search for lower electronic states and Bader charges (95 atoms): 1,518 s on 8 vCPUs (AMD EPYC).", "the phases, bands and saddle relaxed again in r²SCAN, in our DFT code, with steps from PET-MAD (95 atoms): 2,628 s on 8 vCPUs (AMD EPYC).", "tighter r²SCAN relaxations of the phases in our DFT code (95 atoms): 257 s on 8 vCPUs (AMD EPYC 9755).", "r²SCAN single points in our DFT code, with a search for lower electronic states (95 atoms): 866 s on 8 vCPUs (AMD EPYC 9755).", "the phases, bands and saddle relaxed again in PBEsol, in our DFT code, with steps from PET-MAD (95 atoms): 1,293 s on 8 vCPUs (AMD EPYC).", "tighter PBEsol relaxations of the phases in our DFT code (95 atoms): 128 s on 8 vCPUs (AMD EPYC).", "PBEsol single points in our DFT code, with a search for lower electronic states (95 atoms): 305 s on 8 vCPUs (AMD EPYC 9755).", "the phases, bands and saddle relaxed again in LDA, in our DFT code, with steps from PET-MAD (95 atoms): 1,864 s on 8 vCPUs (AMD EPYC).", "tighter LDA relaxations of the phases in our DFT code (95 atoms): 221 s on 8 vCPUs (AMD EPYC 9755).", "LDA single points in our DFT code, with a search for lower electronic states (95 atoms): 188 s on 8 vCPUs (AMD EPYC 9755).", "HSE06 single points in our DFT code, with a search for lower electronic states, 3 runs (95 atoms): 14 to 69 s each on one H100.", "r²SCAN+rVV10 single points in our DFT code, with a search for lower electronic states and Berry phases (95 atoms): 2,774 s on 8 vCPUs (AMD EPYC 9755).", "r²SCAN single points in our DFT code, with a search for lower electronic states and Berry phases (95 atoms): 3,926 s on 8 vCPUs (AMD EPYC 9755).", "PBEsol single points in our DFT code, with a search for lower electronic states and Berry phases (95 atoms): 1,002 s on 8 vCPUs (AMD EPYC 9755).", "LDA single points in our DFT code, with a search for lower electronic states and Berry phases (95 atoms): 896 s on 8 vCPUs (AMD EPYC 9755)."]}